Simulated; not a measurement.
{"formula": "C4H8N2O2", "space_group": "Pbca", "property": "effective masses", "method": {"name": "r²SCAN+rVV10 without spin–orbit coupling or phonons, as the bare bands' conductivity masses, averaged over each edge's carriers at 300 K", "program": "The DFT code and BoltzTraP2 26.3.1", "known_error": "We have no test on crystals of molecules or on bands as narrow as its electrons', whose masses depend strongly on the functional, and whose real carriers often hop as small polarons."}, "notes": ["A carrier's mass is the harmonic mean over directions.", "The distance to the next band is the least at one k-point, among the states within 0.1 eV of the edge.", "The remaining notes are on the crystal's structure and ground state.", "In a crystal of molecules, the gap in r²SCAN+rVV10 was typically 35 to 45% narrower than by G₀W₀ in our tests."], "structure": {"cell": {"a": 6.482, "b": 9.266, "c": 8.658}, "sites": [["C", "8c", 0.0074, 0.1931, 0.2385], ["C", "8c", 0.101, 0.018, 0.0417], ["H", "8c", 0.0245, 0.7072, 0.1375], ["H", "8c", 0.0482, 0.5228, 0.7786], ["H", "8c", 0.1799, 0.1063, 0.9826], ["H", "8c", 0.203, 0.5758, 0.5421], ["O", "8c", 0.0039, 0.7054, 0.8548], ["N", "8c", 0.0622, 0.0595, 0.2003]], "relaxed_in": "r²SCAN+rVV10", "starting_structure": "a measured one from the Crystallography Open Database"}, "values": {"electron_mass_mₑ": 14, "electron_masses_by_direction_mₑ": {"along c": 12, "along b": 14, "along a": 17}, "electron_density_of_states_mass_mₑ": 15, "effective_density_of_conduction_states_at_300_K_per_cm3": 1.4e+21, "conduction_bottom_at": "Γ", "distance_to_the_next_conduction_band_eV": 0.0, "hole_mass_mₑ": 2.4, "hole_masses_by_direction_mₑ": {"along c": 1.8, "along a": 2.3, "along b": 4.1}, "hole_density_of_states_mass_mₑ": 2.4, "effective_density_of_valence_states_at_300_K_per_cm3": 9.6e+19, "valence_top_at": "Γ", "distance_to_the_next_valence_band_eV": 0.0}, "ground_state": {"method": "r²SCAN+rVV10", "program": "dft", "energy_above_hull_meV_per_atom": 139, "magnetic_order": "none"}, "notes_on_the_results": {"notes": ["The remaining notes are on the crystal's structure and ground state.", "Another structure of this formula, a measured one (COD 2011375) in space group Pnma, made of separate C₄H₈O₂N₂ molecules whose atoms are bonded differently, lies 57 meV per atom below the crystal."]}, "run_times": {"this_property": ["r²SCAN+rVV10 single point with band energies, 6 runs (64 atoms, 24 k-points): from 10 s (bands at 21 k-points) to 54 s (bands at 320 k-points) on 16 vCPUs, summing to 2.7 min.", "BoltzTraP2, band interpolation and Boltzmann transport (64 atoms, 13 bands, 437 irreducible k-points): 13 s on 4 vCPUs (AMD EPYC).", "Together these used 45 vCPU-minutes."]}}